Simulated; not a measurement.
{"formula": "NiFe5O8", "space_group": "C2/m", "property": "orbital make-up of the electronic states", "method": {"name": "r²SCAN+U (U = 2.4 eV on Ni and 2.5 eV on Fe), with Löwdin's projections of the states", "program": "our DFT code", "known_error": "In our tests on eleven compounds of Cr to Ni, VASP's U, which acts on other orbitals than our DFT code's, gave the d states 1 to 9 points more of the valence edge, in one made the lowest empty state another band's, and moved the d states' centre up by up to 0.4 eV and the anion's p down by up to 0.6 in the five where those were compared, while another choice of orbitals often changes a share by 10 to 60% of itself."}, "notes": ["Our DFT code projects the states on free atoms' orbitals, made orthogonal by Löwdin's method, and our own script averages over energy, so counts and shares are approximate.", "A shell's centre is the mean energy of the middle 80% of its filled states, over all its element's atoms, and its marks are the means around their 10% and 90% points. Its count includes its share of the bonds, so a formally empty shell has one too.", "What a shell has below the lowest energy that is counted, as in the 2s bands of N, O and F, is left out, so its count can be short.", "Energies are from the valence-band top, and states are counted down to −12 eV. A shell may have gaps between its marks, so its centre is a mean and needn't be a level. Weight in a distant band can pull a mark far out, and the centre too.", "The U lowers the filled states of the shell that it acts on and raises the empty ones, so these figures depend on its size.", "The shares of the highest filled and the lowest empty state are means over any states that are degenerate with them. Those within 0.3 eV can differ, since a flatter band nearby can outweigh that state.", "The rest of the states lies in shells that aren't named, such as most elements' outer s, or in no orbital, as between the atoms. Most metals' empty p shells aren't projected on, so their neighbours' counts and shares take in part of that weight.", "The remaining notes are on the crystal's structure and ground state.", "In our tests on oxides, the gap in r²SCAN with a U missed measured ones by 0.5 eV on average, and was about as often too wide as too narrow.", "r²SCAN+U can choose the wrong magnetic order, or give one to a crystal that really has none.", "With a U, an order of the d orbitals can distort a crystal far more than it really does."], "caution": "The crystal's structure or ground state is in some doubt; see the notes after the results.", "values": {"filled_shells": {"Ni 3d": {"electrons_per_atom": 8.2, "centre_eV": -4.1, "lower_mark_eV": -6.7, "upper_mark_eV": -2.4}, "Fe 3d": {"electrons_per_atom": 5.8, "centre_eV": -6.44, "lower_mark_eV": -8.5, "upper_mark_eV": -2.3}, "O 2p": {"electrons_per_atom": 5.2, "centre_eV": -4.73, "lower_mark_eV": -7.7, "upper_mark_eV": -2.4}}, "shares_within_0.3_eV_of_the_valence_band_top_percent": {"Fe 3d": 88, "O 2p": 10, "the rest": 2}, "shares_within_0.3_eV_of_the_conduction_band_bottom_percent": {"Fe 3d": 92, "O 2p": 6, "the rest": 2}, "shares_of_the_highest_filled_state_percent": {"Fe 3d": 84, "O 2p": 15, "the rest": 1}, "shares_of_the_lowest_empty_state_percent": {"Fe 3d": 94, "O 2p": 3, "the rest": 3}, "other_spins_edge_below_the_valence_band_top_eV": 0.99, "other_spins_edge_above_the_conduction_band_bottom_eV": 0.7, "top_and_bottom_have_opposite_spins": false}, "structure": {"cell": {"a": 10.283, "b": 5.962, "c": 5.895, "beta": 124.98}, "sites": [["Ni", "2a", 0, 0, 0], ["Fe", "2c", 0, 0, 0.5], ["Fe", "4f", 0.25, 0.25, 0.5], ["Fe", "4i", 0.38, 0, 0.1292], ["O", "4i", 0.2468, 0, 0.2603], ["O", "4i", 0.2522, 0, 0.7374], ["O", "8j", 0.0107, 0.244, 0.2602]], "relaxed_in": "r²SCAN+U (U = 2.4 eV on Ni and 2.5 eV on Fe)", "starting_structure": "a calculated one from the Materials Project"}, "ground_state": {"method": "r²SCAN+U", "program": "our DFT code", "energy_above_hull_meV_per_atom": 0, "magnetic_order": "ferrimagnetic"}, "notes_on_the_results": {"notes": ["The remaining notes are on the crystal's structure and ground state.", "The crystal's relaxation began in space group R-3m with 14 atoms in the primitive cell, and didn't keep that symmetry.", "The electrons with a U may settle in several states, and this is the lowest that a search found in this cell."]}, "run_times": {"this_property": ["Our DFT code, r²SCAN+U single point with density of states (14 atoms, 6×6×6 k-mesh, 12×12×12 k-mesh for the density of states, spin-polarised): 80 s on 16 vCPUs (AMD EPYC)."]}}